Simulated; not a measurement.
{"film": "amorphous InGaZnO₄ (cooled at 3 K/ps)", "defect": "two H in an oxygen vacancy", "method": "Plane-wave PAW DFT in VASP 6.6.1, with the potentials In_d, Ga_d_GW, Zn, O and H, at 450 eV, in a periodic amorphous cell of about 72 metal atoms, made self-consistent at the one k-point (¼, ¼, ¼). Each run begins with a rough one in PBEsol, which in a charged cell gives a BRMIX warning, as it starts from neutral atoms. Every run is a single point at a structure that r²SCAN relaxed in our DFT code, in a cell that a learned potential had quenched. A defect's structure is a minimum from a search about one site. It needn't be the lowest there, nor its charge the stable one. The cell has one defect for about 100 O, and a uniform background cancels any charge. Its O are matched to the perfect film's by the least movement, which also names any vacant site, and a distance from the defect is from the nearest of that site and its H. r²SCAN and LAK are meta-GGAs, and HSE06 is a screened hybrid. A shift is a core electron's binding energy, as XPS sees it, less its element's mean in the perfect cell. An initial-state shift has no hole, and is that of the depth of r²SCAN's 1s level, for the metals too. A shift with the hole comes from the cost in total energy of taking an electron from one atom's O 1s, In 3d, Ga 2p or Zn 2p shell and out of the cell, while the valence electrons relax, without spin, and the atoms and the other core electrons are held. That cost less the 1s level's depth is set against its mean over eight O, or two atoms of that metal, drawn at random from the perfect cell, and the difference is added to the initial-state shift. A defect's cell is aligned with the perfect one on the levels of the half of the atoms that lie furthest from the defect. The atoms described are any hydroxyl's O, the nearest metal to any H on metal and, where electrons are trapped, the nearby metal or pair of metals whose spheres gain most s electrons in r²SCAN. Beside an H, those must also match the metals that hold the electrons in our DFT code. If that leaves no O or no metal, the most changed one is added, which is that within 4 Å whose 1s level the defect moves most, up or down. In, Ga and Zn count as bonded to O within 2.65, 2.35 and 2.5 Å, and to H within 2.45, 2.2 and 2.25, and H to O within 1.3.", "film's_making": "The film is modelled by 8 cubic, periodic and stoichiometric cells of 168 atoms, with no surface and no hydrogen of their own. A learned potential cooled each from a melt, at 3 K/ps from 1,900 to 700 K, at no pressure. r²SCAN relaxed the cells to zero pressure, though a cube keeps a shear stress of about 1 GPa, and aged them: it put a vacancy (neutral, and +2) or a proton at each O, or a hydride beside each metal atom, relaxed, undid that and relaxed again, and kept any form that was over 0.04 eV lower with no O–O or metal–metal bond. A wider search can still find lower ones. A sputtered or ALD film isn't made so, and its structure may differ.", "known_errors": "An initial-state shift can have the wrong sign beside a defect: in our first 450 or so defects, r²SCAN's hole added 0.4 to 1.0 eV at a hydroxyl, and took 0.3 to 1.0 eV from a metal with trapped electrons, 0.2 ± 0.1 from a hydride's metal and 0.1 ± 0.2 from an O beside a vacancy. Beside a charged defect that was alone, with no free carriers, the shifts would be roughly 0.2 eV higher for each positive charge and lower for each negative one, which can be 100% of them, and that isn't added. The few drawn atoms leave the zero of the shifts with a hole unsure by about 0.04 eV, or 8% of a shift of 0.5 eV. In five defects' cells, a cutoff of 600 eV or four k-points moved r²SCAN's shifts by at most 0.01 eV, or 2% of their mean size. Between gases, such shifts were within about 5% of those of PySCF with all electrons, though each metal had only two or three gases. No larger cell was tried, and no second code has repeated a film.", "lab_check": "Against hydroxyls' measured O 1s shifts in eight crystalline hydroxides and oxyhydroxides, r²SCAN's were 14% (0.16 eV) off on average, mostly too small, which passes our bar of 25%. LAK's and HSE06's were 12% off. In amorphous InGaZnO₄, ZnGa₂O₄ and ZnAl₂O₄, seven separations of O 1s from a metal's line, less the same in that metal's own oxide, were 92% (0.23 eV) off in r²SCAN, which misses that bar, though the sources themselves scatter by 0.1 to 0.3 eV. The shifts of metal–metal bonds in GaSe and InSe had the right sign and were 33% too small, but are too few for a test. No shift at a vacancy or a hydride was checked.", "series": "XPS shifts: pairs of H in oxygen vacancies in amorphous InGaZnO₄ (cooled at 3 K/ps)", "cell": {"name": "cell 8, site 93", "atoms_with_no_defect": "In24 Ga24 Zn24 O96", "side_Å": 12.8, "film's_density_g/cm³": 5.88}, "charge": "+2", "hydrogen_is": "one H on metal and a hydroxyl", "metals_about_the_vacant_site_in_the_perfect_film": "In2GaZn", "atoms_within_4_Å_of_the_defect_or_described_below,_by_their_numbers_in_this_cell,_xyz_in_Å": "the vacant site: -0.08 -0.12 -0.35; H 167: 0.00 0.00 0.00; H 168: -0.11 -3.60 -1.70; O 83: 0.31 -3.32 -2.54; Ga 41: 1.20 -0.74 0.89; Zn 61: -0.21 1.95 -0.14; O 159: -0.13 -4.32 0.32; In 15: -2.12 -0.66 0.47; O 122: -1.73 -1.56 -1.35; Ga 35: 2.05 -4.15 -2.75; In 5: -0.16 -1.08 -2.62; Zn 58: -0.52 -5.95 -0.76; O 158: -0.99 -5.84 -2.73; Ga 38: 1.63 -3.79 0.41; O 106: -1.73 0.80 2.05; O 144: 2.65 0.43 0.91; O 123: 1.90 -0.48 -2.42; O 163: 0.80 2.39 1.39; O 139: 0.64 -1.36 2.48; O 127: 2.56 -4.58 -1.01; O 161: 2.15 -2.05 0.06; In 21: -1.03 -4.49 -4.42; Zn 62: -3.14 -2.91 -1.77; O 107: -0.26 1.17 -3.21; O 153: 1.40 2.57 -1.14; O 82: -1.72 2.56 -0.98; Zn 51: 1.67 1.41 -2.69; O 101: -2.98 -4.09 -3.37; Ga 40: 2.67 2.20 0.28; O 87: -2.20 -2.03 2.00; Zn 65: -2.98 -5.83 -2.26; Zn 67: -0.80 2.51 2.58; O 125: 2.94 -2.86 -3.71; Zn 63: -1.38 -3.88 1.81; O 113: 2.27 -5.70 -3.72; In 1: -0.84 -0.44 3.64; O 155: 0.76 -3.85 -5.38; O 130: -0.10 -1.21 -4.65; O 114: -3.82 0.41 0.15; O 96: -3.71 -4.32 -0.49; Ga 45: -1.61 2.40 -2.87; O 74: -2.30 6.09 -0.49", "atoms": [{"line": "O 1s of atom 83", "is": "a hydroxyl's O", "neighbours_(and_how_many_O_each_metal_has)": "Ga at 1.94 Å (4 O), In at 2.29 Å (5 O), In at 2.59 Å (6 O); H at 0.976 Å", "from_the_defect_Å": 0.98, "in_the_perfect_film": "Ga at 1.85 Å (4 O), In at 2.17 Å (6 O), In at 2.21 Å (6 O)", "moved_from_there_Å": 0.39, "initial-state_shift_in_r²SCAN_eV": 1.29, "of_which_the_change_from_the_perfect_film_eV": 1.45, "shift_with_the_hole_eV": {"r²SCAN": 1.95, "LAK": 2.11, "HSE06": 1.97}}, {"line": "Ga 2p of atom 41", "is": "the nearest metal to an H on metal", "neighbours": "O at 1.80, 1.81 and 1.86 Å; H at 1.67 Å; nearest metal Zn at 3.05 Å", "from_the_defect_Å": 1.67, "in_the_perfect_film": "O at 1.78, 1.82, 1.85 and 1.89 Å; nearest metal Zn at 3.01 Å", "moved_from_there_Å": 0.09, "initial-state_shift_in_r²SCAN_eV": 0.69, "of_which_the_change_from_the_perfect_film_eV": 0.88, "shift_with_the_hole_eV": {"r²SCAN": 0.45, "LAK": 0.44, "HSE06": 0.5}}], "other_atoms_within_4_Å": {"columns": "the atom (and its neighbours), its distance from the defect in Å, its initial-state shift in r²SCAN, and the change in that from the perfect film, in eV", "rows": ["Zn 61 (3 O and 1 H, was 4 O) 1.97 1.15 1.03", "O 159 (GaZn2) 2.15 0.40 0.26", "In 15 (4 O and 1 H, was 5 O) 2.27 0.62 0.58", "O 122 (In2Zn) 2.41 0.62 0.86", "Ga 35 (4 O) 2.46 0.34 0.34", "In 5 (5 O, was 6 O) 2.47 0.54 0.38", "Zn 58 (4 O) 2.56 -0.02 0.12", "O 158 (InZn3) 2.61 -0.23 0.15", "Ga 38 (4 O) 2.74 0.26 0.27", "O 106 (In2Zn2) 2.80 0.72 0.39", "O 144 (InGa2Zn) 2.84 0.85 0.20", "O 123 (InGaZn) 2.88 0.04 0.25", "O 163 (InGaZn2) 2.88 0.02 0.15", "O 139 (In2Ga, was InGa) 2.91 0.12 0.77", "O 127 (Ga2Zn) 2.92 0.34 0.07", "O 161 (InGa2) 2.97 0.08 0.24", "In 21 (6 O) 3.00 0.27 -0.10", "Zn 62 (4 O) 3.11 0.39 0.42", "O 107 (InGaZn2) 3.14 0.46 0.47", "O 153 (Ga2Zn2) 3.14 0.63 0.21", "O 82 (GaZn3) 3.20 0.46 0.28", "Zn 51 (4 O) 3.29 -0.04 0.15", "O 101 (In2Zn2) 3.36 0.10 0.15", "Ga 40 (5 O) 3.47 0.41 0.11", "O 87 (InGaZn, was In2GaZn) 3.60 0.26 0.06", "Zn 65 (5 O, was 4 O) 3.68 0.02 0.02", "Zn 67 (4 O) 3.69 0.67 0.19", "O 125 (Ga2Zn) 3.72 0.11 0.08", "Zn 63 (4 O) 3.74 0.10 0.00", "O 113 (In2Ga) 3.75 0.12 -0.08", "In 1 (5 O, was 6 O) 3.77 0.11 0.28", "O 155 (In2Zn, was In3Zn) 3.78 -0.43 -0.27", "O 130 (In2Zn2) 3.80 -0.37 0.22", "O 114 (InGaZn) 3.81 0.21 0.10", "O 96 (InGaZn2, was InGaZn) 3.87 -0.58 0.07", "Ga 45 (4 O) 3.87 0.17 0.17", "O 74 (GaZn3) 3.99 -0.36 0.04"]}, "initial-state_shifts_in_r²SCAN_of_the_cell's_94_O_other_than_a_hydroxyl's": {"mean_change_from_the_perfect_film_of_the_22_within_4_Å_eV": 0.21, "greatest_eV": {"here": 0.94, "at_the_same_sites_in_the_perfect_film": 0.76}, "number_over_+0.8_eV": {"here": 3, "at_the_same_sites_in_the_perfect_film": 0}}, "rough_addition_to_the_shifts_beside_the_defect_if_it_were_alone,_with_no_background_or_free_carriers,_as_a_point_charge_in_the_film's_calculated_static_permittivity_eV": 0.41, "mean_seconds_for_one_hole_on_16_vCPUs,_with_the_last_two_starting_from_r²SCAN's_orbitals": {"the start in PBEsol": 280, "r²SCAN": 420, "LAK": 470, "HSE06": 2504}, "run_times": ["r²SCAN ground state, with core levels and field gradients, in VASP, 2 runs (168 to 169 atoms): 651 to 799 s each on 16 vCPUs (AMD EPYC, Intel Xeon).", "single points with a core hole in r²SCAN, then LAK, then HSE06, in VASP, 2 runs (169 atoms): 3,004 to 4,349 s each on 16 vCPUs (Intel Xeon).", "LAK ground state, with core levels and field gradients, in VASP (169 atoms): 749 s on 16 vCPUs (Intel Xeon).", "HSE06 ground state, with core levels and field gradients, in VASP (169 atoms): 4,363 s on 16 vCPUs (Intel Xeon)."]}